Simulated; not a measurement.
{"property": "binding of a point defect to a dislocation", "host": "AlSb", "host_structure": "zinc-blende", "dislocation": "30° Shockley partial", "burgers_vector": "1/6⟨112⟩, 2.52 Å long", "line": "⟨110⟩", "glide_plane": "{111}", "core": "Sb core", "form": "glide set, with its core atoms paired along the line", "defect": "P in place of Al", "series": ["Substitutes for Al, and its vacancy, at the 30° Shockley partial (Sb core) in AlSb, by defect", "P in place of Al at the dislocations of AlSb, by dislocation"], "definition": "The defect's energy in the perfect crystal less that at its best place found at the core, each over the same cell without it, so that a positive value means attraction. The defect is defined by the atoms added and removed, and may take any shape. The main value has the Fermi level at the middle of each method's own gap, and on each side the charge that HSE06 makes stable there, among those found. The cores' own bands keep their filling. The guest has left its site and is bonded to Al, as when it changes places with a neighbour, both at the core and in the perfect crystal. No start had the guest and that neighbour far apart, which may be lower still.", "cell": "A periodic cell of 576 atoms, 17.5 Å long along the line, has two straight dislocations of opposite sign, joined by a ribbon of intrinsic stacking fault. Each lies 21 Å from the nearest other, and the cell was strained to cancel its mean stress, except along the line. The two cores are chemically unlike, and can carry opposite charges, which shifts each one's electrostatic potential. One dislocation takes the defect.", "method": "Plane-wave PAW DFT in our DFT code, at 0 K, with no vibrations or spin–orbit coupling. Every run has a cutoff of 330 eV (the middle of its fade, and below the program's default for many elements), with our DFT code's larger frozen core for Sb, and Gaussian smearing of 0.01 eV. r²SCAN relaxed the structures, at its own lattice. The values in HSE06 and a dielectric-dependent r²SCAN hybrid (9.7% exact exchange, which is 1/ε∞ in r²SCAN) are single points on those. Each supercell's energy follows our DFT code's search for lower electronic states, magnetic ones included. The reference is a perfect supercell of 576 atoms with the same length along the line. Forces are under 0.02 eV/Å, at the k-point (¼, ¼, ¼). Charged cells have Kumagai and Oba's correction, with r²SCAN's static permittivity (a mean of 11.6), and the two cells are aligned by the potential at the atoms farthest from the cores. A charge counts only where our own test finds its carriers bound to the defect, and not spread through the cell or along a core. A carrier that only a hybrid's own relaxation would trap is missed.", "search": "At the core the learned potential PET-MAD made 68 relaxations, from unlike sites and from random leaps. At each charge of the main search another learned potential relaxed 48 starts. DFT relaxed 64 structures: the lowest of those and some sites picked for their strain or bonding, and at other charges its own lowest and some with a bond opened, and some for their likeness to the crystal's best, and some in which the guest had changed places with a neighbour, on selected bonds only. The perfect crystal was searched likewise, with 21 in DFT, some from such a change of places.", "known_errors": "This kind of calculation missed its small check against measurements. In Si, r²SCAN binds neutral O 44% and neutral B 90% more strongly than measured, and neutral Au 53% more weakly, though measurements average over sites. A weaker check of sites, mostly against images of nitride alloys, passed with 9 of 10: in eight cases in GaN, AlN and diamond (four from one experiment) r²SCAN puts the solute on the observed side of the core, as its size alone would, and in GaN it picks the dislocation that gathers more Al, but not the one that gathers more Mg. Binding energies in other hosts, and the charge levels, are unchecked. In 15 repeats, a cell with 1.8 times the atoms changed r²SCAN's binding by 0.025 eV (3%) on average, and by up to 0.08 eV (20%) for a charged dopant in GaAs. In 5, a longer line changed it by 0.016 eV (1%) on average. In 29 random cases, two searches from different seeds, one twice as wide and neither with exchanges of atoms, gave main values within 0.05 eV in 25. For a vacancy and an interstitial in SiC they differed by 0.6 and 0.7 eV (19 and 66%). In 6 cases the energy at some charge differed by over 0.1 eV, so the other charges and the levels are less sure. On 67 bindings in 14 semiconductors, r²SCAN in VASP differed by 0.024 eV (2%) on average, and at most by 0.18 eV (43%), for Cu in InP. That leaves out five in which VASP ended in another spin state, and those in which it gave no value. In 58 tests of r²SCAN, PBEsol and RPBE on small cells, these settings gave forces within 0.5% of those at 600 eV with the default cores.", "charge": {"at_the_core": 0, "in_the_perfect_crystal": 0}, "binding_energy_eV": {"r²SCAN": 0.74, "HSE06": 0.76, "dielectric-dependent r²SCAN hybrid": 0.76}, "by_charge": {"+2": {"r²SCAN at the core": "4 Sb at 2.58–2.66 Å, 0.0 μB, but not stable while the clean core is neutral, so the core itself may hold these carriers", "r²SCAN in the perfect crystal": "3 Al + 1 Sb at 2.49–2.62 Å, 0.0 μB"}, "+1": {"r²SCAN at the core": "4 Sb at 2.58–2.92 Å, 1.0 μB, but not stable while the clean core is neutral, so the core itself may hold these carriers", "r²SCAN in the perfect crystal": "3 Al + 1 Sb at 2.42–2.80 Å, 1.0 μB"}, "0": {"r²SCAN at the core": "3 Al + 1 Sb at 2.36–2.80 Å, 0.0 μB", "r²SCAN in the perfect crystal": "3 Al at 2.36 Å, 0.0 μB", "binding_eV": {"r²SCAN": 0.74, "HSE06": 0.76}}, "−1": {"r²SCAN at the core": "3 Al + 1 Sb at 2.35–2.75 Å, 1.0 μB", "r²SCAN in the perfect crystal": "3 Al + 1 Sb at 2.35–2.82 Å, 1.0 μB", "binding_eV": {"r²SCAN": 1.32}}, "−2": {"r²SCAN at the core": "3 Al + 1 Sb at 2.35–2.73 Å, 0.0 μB", "r²SCAN in the perfect crystal": "3 Al + 1 Sb at 2.33–2.82 Å, 0.0 μB", "binding_eV": {"r²SCAN": 2.18, "HSE06": 2.16}}, "−3": {"r²SCAN at the core": "3 Al + 1 Sb at 2.34–2.70 Å, 1.0 μB, but not stable while the clean core is neutral, so the core itself may hold these carriers", "r²SCAN in the perfect crystal": "not calculated"}}, "charge_levels": {"about": "Transitions between the charges that count, in eV above the perfect crystal's valence edge, so with no shallow, hydrogen-like ones. HSE06 has only the charges that r²SCAN makes stable, or nearly so, in or near its gap, at the core or in the crystal. The core's are given only within the window in which the clean core stays neutral, as judged by the clean array's bands and by opening a bond to trap two carriers.", "r²SCAN": {"crystal's_gap": 1.52, "in_the_perfect_crystal": {"+2/+1": 0.04, "+1/0": 0.42, "0/−2": 1.41}, "window": [0.14, 0.78], "at_the_core": {"0/−2": 0.68}, "binding_eV_with_the_Fermi_level_at_the_window's_ends": [0.46, 0.93]}, "HSE06": {"crystal's_gap": 1.79, "in_the_perfect_crystal": {"+2/+1": 0.28, "+1/0": 0.6, "0/−2": 1.61}, "window": [0.14, 1.01], "at_the_core": {"0/−2": 0.91}, "binding_eV_with_the_Fermi_level_at_the_window's_ends": [0.16, 0.96]}}, "by_place": {"about": "r²SCAN's binding at each unlike place that it relaxed, with the charge 0 there and in the perfect crystal. In the crystal the guest has changed places with a neighbour, so a place where it has kept its site is omitted, unless that is the best. Where the guest has left its site, x and y are its own, and the volume is that site's.", "columns": ["x from the core's middle (Å)", "y", "the clean site's volume (% over the crystal's)", "nearest atoms", "binding (eV)"], "rows": [[-3.9, -0.9, 6.5, "3 Al + 1 Sb at 2.36–2.80 Å", 0.74], [2.2, 2.5, 5.0, "3 Al at 2.34–2.36 Å", 0.74], [3.7, -0.9, 7.0, "3 Al + 1 Sb at 2.36–2.75 Å", 0.74], [-0.3, -1.2, 7.0, "2 Al + 2 Sb at 2.36–2.89 Å", 0.62], [-4.0, -1.2, 6.5, "3 Al + 1 Sb at 2.36–2.83 Å", 0.6], [0.0, -1.2, 6.5, "2 Al + 2 Sb at 2.37–2.85 Å", 0.6], [0.6, 6.5, 5.0, "3 Al + 1 Sb at 2.42–2.77 Å", 0.37], [1.5, -4.7, 0.1, "3 Al + 1 Sb at 2.32–2.87 Å", 0.34], [-2.0, 3.1, 6.5, "3 Al + 1 Sb at 2.36–2.93 Å", 0.33], [1.8, 3.0, 7.0, "3 Al + 1 Sb at 2.37–2.95 Å", 0.27], [1.3, -4.7, -0.3, "3 Al + 1 Sb at 2.37–2.66 Å", 0.07]]}, "structures_in_r²SCAN": {"about": "Of the main states. Atoms are given in Å from the guest, with z along the line, and at the core y normal to {111}. The crystal's nearest neighbours are 2.68 Å apart. A Löwdin charge depends on its basis, and suits only a comparison of the two places.", "clean_core": {"period_ang": 8.74, "in_8.74_ang_of_line": {"rings_of_3_4_5_or_7_atoms": {"5": 3}, "atoms_without_their_four_usual_neighbours": {"Sb bonded to 3 Al and 1 Sb": 2}}, "shortest_and_longest_bonds_ang": {"Al–Sb": [2.63, 2.77], "Sb–Sb": [2.93, 2.93]}, "least_and_greatest_bond_angle_deg": [92, 124]}, "at_the_core": {"ang_from_the_core's_middle": 4.0, "side": "the extra half-plane's (compressed)", "clean_site's_Voronoi_volume_percent_over_the_crystal's": 6.5, "clean_site's_neighbours": {"Sb": 4}, "nearest_atoms": "3 Al + 1 Sb at 2.36–2.80 Å", "ang_off_its_site": 3.16, "host_atoms_that_moved_over_0.3_bonds": 1, "Lowdin_charge_e": -0.35, "moment_added_to_the_cell_muB": 0.0, "shape": "The guest has left its site and is bonded to Al, as when it changes places with a neighbour. The clean site is the one that it has left.", "atoms": ["P 0.00 0.00 0.00", "Al -2.19 0.88 -0.06", "Al 1.18 0.86 1.92", "Al 0.00 -2.41 -0.32", "Sb 1.62 0.66 -2.18", "Sb -2.01 3.57 0.11", "Sb -3.61 0.03 2.03", "Sb 1.21 -3.57 1.72", "Sb 0.01 0.01 4.14", "Sb -3.51 0.02 -2.27", "Sb 3.65 -0.17 2.13", "Sb -2.46 -3.51 -0.35", "Sb 1.24 -3.45 -2.57", "Sb 1.82 3.58 -2.00", "Al 0.52 4.48 0.20", "Sb 1.78 3.50 2.36", "Sb 0.13 0.02 -4.63", "Al -0.01 -2.67 3.95"]}, "in_the_perfect_crystal": {"nearest_atoms": "3 Al at 2.36 Å", "ang_off_its_site": 3.18, "host_atoms_that_moved_over_0.3_bonds": 1, "Lowdin_charge_e": -0.39, "moment_added_to_the_cell_muB": 0.0, "relaxation_volume_from_the_cell's_pressure_ang3": -0.7, "shape": "The guest has left its site and is bonded to Al, as when it changes places with a neighbour.", "atoms": ["P 0.00 0.00 0.00", "Al 2.31 0.47 0.00", "Al -1.15 0.47 -2.01", "Al -1.15 0.47 2.01", "Sb 0.00 -2.95 0.00", "Sb -1.26 3.12 -2.19", "Sb -1.26 3.12 2.19", "Sb 2.53 3.12 0.00", "Sb -3.69 -0.49 2.14", "Sb -3.69 -0.49 -2.14", "Sb 3.70 -0.49 2.13", "Sb 3.70 -0.49 -2.13", "Sb -0.01 -0.48 4.28", "Sb -0.01 -0.48 -4.28", "Al -2.51 3.99 0.00", "Al 1.26 4.00 2.18", "Al 1.26 4.00 -2.18"]}}, "run_times": ["r²SCAN relaxation of the host alone in the dipole's cell, with a search for lower electronic states, in our DFT code (576 atoms): 37 s on one H100.", "a search of a defect's sites and shapes, with the learned potential PET-MAD, 2 runs (576 atoms): 188 to 213 s each on 16 vCPUs (AMD EPYC, Intel Xeon).", "r²SCAN relaxation of the defect in the dipole's cell, with a search for lower electronic states, in our DFT code, 64 runs (576 atoms): 36 to 229 s each on one H100.", "relaxations with a learned potential, and not DFT, 11 runs (576 atoms): 2 to 17 s each on one shared H100.", "r²SCAN relaxation of the host after the guest has left, in the dipole's cell, with a search for lower electronic states, in our DFT code, 6 runs (576 atoms): 48 to 57 s each on one H100.", "HSE06 single point of the defect in the dipole's cell, with a search for lower electronic states, in our DFT code, 4 runs (576 atoms): 61 to 70 s each on one H100.", "HSE06 single point of the host alone in the dipole's cell, with a search for lower electronic states, in our DFT code (576 atoms): 66 s on one H100.", "r²SCAN relaxation of carriers that the clean core traps, in the dipole's cell, with a search for lower electronic states, in our DFT code, 2 runs (576 atoms): 40 to 42 s each on one H100.", "HSE06 single point of carriers that the clean core traps, in the dipole's cell, with a search for lower electronic states, in our DFT code (576 atoms): 70 s on one H100.", "dielectric-dependent r²SCAN hybrid single point of the defect in the dipole's cell, with a search for lower electronic states, in our DFT code (576 atoms): 90 s on one H100.", "dielectric-dependent r²SCAN hybrid single point of the host alone in the dipole's cell, with a search for lower electronic states, in our DFT code (576 atoms): 89 s on one H100.", "r²SCAN relaxation of the host alone in the perfect supercell, with a search for lower electronic states, in our DFT code (576 atoms): 31 s on one H100.", "r²SCAN relaxation of the defect in the perfect supercell, with a search for lower electronic states, in our DFT code, 21 runs (576 atoms): 34 to 84 s each on one H100.", "HSE06 single point of the defect in the perfect supercell, with a search for lower electronic states, in our DFT code, 5 runs (576 atoms): 63 to 69 s each on one H100.", "HSE06 single point of the host alone in the perfect supercell, with a search for lower electronic states, in our DFT code (576 atoms): 67 s on one H100.", "dielectric-dependent r²SCAN hybrid single point of the defect in the perfect supercell, with a search for lower electronic states, in our DFT code (576 atoms): 95 s on one H100.", "dielectric-dependent r²SCAN hybrid single point of the host alone in the perfect supercell, with a search for lower electronic states, in our DFT code (576 atoms): 93 s on one H100."]}